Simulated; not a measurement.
{"step": "SiCl2SiCl3* → SiCl3* + SiCl2*", "face": "CoSi(100)", "about": "Part of a network of reactions for the thermal atomic layer deposition of CoSi on itself. The slab was cut from the crystal at rev-vdW-DF2's lattice (a = 4.419 Å), and is 7.5 Å thick, with its lowest 50% of atoms held and Co and Si outermost. In rev-vdW-DF2 it had the lowest surface energy, by only 1 to 3%, of 29 endings of 6 low-index faces that aren't polar, each in its smallest cell, at chemical potentials midway between those of the film's equilibria with its two neighbouring solids. In rev-vdW-DF2's tests of this slab with Cl, CO and an adatom, a finer k-mesh than the energies' moved an energy of adsorption by up to 0.008 eV (0.5%), a wider cell (where the site was the same) by 0.005 eV (0.3%), and more held layers by 0.01 eV (0.7%), where the percentages are of those energies' mean size. The clean slab has no moment in rev-vdW-DF2, but r²SCAN+rVV10 has a magnetic state that is 20 meV an atom lower, which isn't used.", "method": "Plane-wave PAW DFT in our DFT code. rev-vdW-DF2 made the structures and vibrations, from starts that learned potentials proposed, and r²SCAN+rVV10, optB88-vdW and RPBE are single points on those structures. optB88-vdW is close kin to rev-vdW-DF2, so their agreement shows little, and RPBE has no dispersion, so it binds large fragments too weakly. A star marks what is adsorbed. Each fragment is alone in its cell on a clean face, where a film that grows is crowded and rough. Energies are electronic, with no zero-point energy unless they say so. The slab is Co48Si48, with its lowest 48 atoms held, in a cell of 1.17 nm² by 25 Å, with a dipole correction. Its k-mesh is 2×2 shifted for structures and 3×3 for energies, which are extrapolated from a Gaussian smearing of 0.2 eV. Each energy had a search for lower electronic states. rev-vdW-DF2's also tested for a magnet, and the other methods have spin only where it found one. Wavenumbers are with the slab held still, so by the reduced mass the stretch of a bond to one of its atoms is too low, by up to about half where that atom is much the lighter. Reactants and products are each at their lowest found, and apart, from runs that aren't among those timed here. Atoms count as bonded within 1.22 times the sum of their covalent radii plus 0.1 Å, and hollows of different stacking aren't told apart.", "search": "The learned potential PET-MAD began 18 scans and 40 guesses with the bonds half made, and refined the lowest, which it also tried at 24 other places. Another learned potential climbed from 32 copies of the lowest tops. A second search began from a low pose of SiCl2SiCl3* that DFT had relaxed. DFT tried 3 of the lowest paths, and a lower one may exist. Moves between sites and conformers are taken to be faster than the step. One calculator jumped between all these structures, which is the likely cause of any warning on its trajectory's energy.", "known_errors": ["Against 15 barriers of small molecules on Ru, Rh, Ir and NiAl, derived from measurements (three are those of functionals that match molecular beams, one of them RPBE), the mean absolute error was 0.41 eV (46% of the mean size) in rev-vdW-DF2, 0.50 (55%) in r²SCAN+rVV10, 0.35 (39%) in optB88-vdW and 0.16 (18%) in RPBE. On average rev-vdW-DF2 put the 7 from the gas 0.56 eV (77%) too low, the 5 splittings on the surface 0.29 eV (31%) too low and the 3 recombinations 0.28 eV (22%) too high. In rev-vdW-DF2, 29 differences between them of over 0.2 eV (0.87 on average) were 58% off, and 86% had the right sign. So rev-vdW-DF2 missed our pass mark (0.2 eV and 25%, with differences under 50% off and 85% right in sign). RPBE met it. Trends between faces are barely tested. No measured case had a halogen, a precursor or a large ligand, or was on Mo or a silicide.", "A random 162 steps were searched again on PET-MAD alone, about three times as hard and from another seed. In rev-vdW-DF2 its top was over 0.1 eV lower (about 14% of a typical barrier) in 24, and that much higher in 11. Only 10 of the lower ones were converged saddles that lead to the products, and those were at most 0.5 eV lower.", "As a test of the program alone, VASP made r²SCAN+rVV10 single points on the same structures for 1099 steps of smaller fragments without spin. Its barriers differed from our DFT code's by a mean 0.004 eV (0.6% of their mean size), and by at most 0.03."], "outcome": "The top is a saddle that was converged on DFT's forces, with a negative curvature along its mode. DFT relaxations from its two sides gave the structures before and after it. Those could stop at 0.05 eV/Å, so either may be a shelf and no true minimum.", "top_above_the_reactants_eV": {"rev-vdW-DF2": 0.43, "r²SCAN+rVV10": 0.55, "optB88-vdW": 0.29, "RPBE": 0.3, "range": "0.26 eV, 66% of their mean size (0.26 eV without RPBE)"}, "rates": {"about": "By transition-state theory, at kT/h over the highest in free energy of the top and the two sides, with no tunnelling, diffusion or count of equivalent paths. Where two fragments meet, a constant is per site, and is to be multiplied by both coverages. The adsorbate's atoms vibrate harmonically on a rigid slab, with imaginary modes and those under 50 cm⁻¹ raised to that, which understates the entropy of what is loosely bound.", "°C": [200, 300, 400], "forward": {"rev-vdW-DF2_zero_point_change_to_the_top_eV": -0.02, "rev-vdW-DF2_prefactor_over_the_top_at_300_°C_per_s": "6.0e+12", "log10_rate_constant_per_s": {"rev-vdW-DF2": [8.4, 9.2, 9.7], "r²SCAN+rVV10": [7.0, 8.1, 8.8], "optB88-vdW": [9.8, 10.4, 10.8], "RPBE": [9.7, 10.3, 10.7], "range": [2.8, 2.3, 2.0], "range_without_RPBE": [2.8, 2.3, 2.0]}}, "backward": {"rev-vdW-DF2_zero_point_change_to_the_top_eV": 0.0, "rev-vdW-DF2_prefactor_over_the_top_at_300_°C_per_s": "2.3e+12", "log10_rate_constant_per_s": {"rev-vdW-DF2": [5.0, 6.3, 7.2], "r²SCAN+rVV10": [3.8, 5.3, 6.4], "optB88-vdW": [6.2, 7.2, 8.0], "RPBE": [5.1, 6.4, 7.3], "range": [2.4, 1.9, 1.6], "range_without_RPBE": [2.4, 1.9, 1.6]}}}, "in_rev-vdW-DF2": {"apart": {"SiCl2SiCl3*": "Si to 2 Co and 3 Si; Cl to 1 Co; Si to 1 Co; Cl to 1 Si", "SiCl3*": "Cl to 1 Co; Si to 1 Co", "SiCl2*": "Cl to 1 Co; Si to 2 Co and 1 Si"}, "along_the_path": {"before": {"eV_against_the_top_on_the_structures_mesh": -0.13, "parting_Si2–Si4_Å": 2.58, "bonded": "Cl to 1 Co (×3); Si to 1 Co and 1 Si"}, "top": {"eV_against_the_top_on_the_structures_mesh": 0.0, "parting_Si2–Si4_Å": 2.76, "bonded": "Si to 1 Co and 1 Si; Si to 1 Si; Cl to 1 Co (×2)"}, "after": {"eV_against_the_top_on_the_structures_mesh": -0.24, "parting_Si2–Si4_Å": 3.83, "bonded": "Si to 1 Co; Si to 1 Si; Cl to 1 Co (×2)"}}, "at_the_top": {"bonds_to_the_slab_Å": {"Si2–Co(s)": [2.16], "Si2–Si(s)": [2.78], "Si4–Si(s)": [2.77], "Cl5–Co(s)": [2.42], "Cl6–Co(s)": [2.33]}, "own_bonds_Å": {"Cl1–Si2": 2.1, "Si2–Cl3": 2.08, "Si2–Si4": 2.76, "Si4–Cl5": 2.22, "Si4–Cl6": 2.17, "Si4–Cl7": 2.08}, "bader_charge_e": -0.27, "bader_charges_e": {"Cl1": -0.73, "Si2": 1.54, "Cl3": -0.71, "Si4": 1.64, "Cl5": -0.65, "Cl6": -0.66, "Cl7": -0.7}, "work_function_eV": {"clean": 4.79, "with_it": 5.26}, "d_band_centre_of_the_bonded_atoms_when_clean_eV": -1.05, "largest_move_of_a_slab_atom_Å": 0.13, "wavenumbers_cm-1": "20 42 53 59 80 88 98 110 118 125 141 172 173 210 235 236 338 397 475 493 515", "structure_Å": "Cl1 0.00 0.00 3.09; Si2 0.57 1.74 2.07; Cl3 1.42 3.00 3.50; Si4 -1.93 2.82 2.55; Cl5 -4.07 2.31 2.25; Cl6 -1.89 4.98 2.37; Cl7 -2.00 2.60 4.63; Si(s) -0.92 2.78 -0.03; Co(s) 1.21 1.76 0.01; Co(s) -4.96 1.83 0.05; Co(s) -1.92 4.89 0.04"}}, "doubts": ["Some of these results are doubtful; see the notes after them."], "notes_on_the_results": {"doubts": ["On a rigid slab the saddle has no imaginary mode, so its lowest one is left out of the rates."]}, "run_times": ["a search for a fragment's poses with the learned potential PET-MAD (103 atoms): 932 s on 16 vCPUs (AMD EPYC).", "a search for a step's saddles with the learned potential PET-MAD, 2 runs (103 atoms): 1,416 to 1,853 s each on 16 vCPUs (AMD EPYC).", "rev-vdW-DF2 search for a saddle and its ends in our DFT code, with the learned potential PET-MAD choosing the steps, 3 runs (103 atoms): 204 to 996 s each on 16 vCPUs (AMD EPYC, Intel Xeon).", "rev-vdW-DF2 relaxation of a slab in our DFT code (96 atoms): 26 s on 16 vCPUs (AMD EPYC).", "rev-vdW-DF2 single point on a slab in our DFT code, with a search for lower electronic states, 3 runs (96 to 103 atoms): 18 to 594 s each on 16 vCPUs (AMD EPYC).", "r²SCAN+rVV10 single point on a slab in our DFT code, with a search for lower electronic states, 2 runs (96 to 103 atoms): 173 to 207 s each on 16 vCPUs (AMD EPYC).", "optB88-vdW single point on a slab in our DFT code, with a search for lower electronic states, 2 runs (96 to 103 atoms): 42 to 51 s each on 16 vCPUs (AMD EPYC).", "RPBE single point on a slab in our DFT code, with a search for lower electronic states, 2 runs (96 to 103 atoms): 36 to 56 s each on 16 vCPUs (AMD EPYC).", "searches for saddles and their ends with a learned potential, and not DFT (103 atoms): 16 s on one shared H100.", "rev-vdW-DF2 force constants of an adsorbate by finite differences in our DFT code, 2 runs (103 atoms): 306 to 432 s each on 16 vCPUs (AMD EPYC)."]}